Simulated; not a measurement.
{"formula": "Fe2VSe4", "space_group": "C2/m", "property": "magnetic ground state among collinear orders", "method": {"name": "r²SCAN", "program": "dft", "known_error": "On metals of V to Ni other than oxides and halides in our tests, it told rightly whether a magnet has a net moment or is an antiferromagnet in 82 of 96, made strong magnets' net moments 14% too large on average, and gave moments to 13 of 22 that have no magnetic order. Its competing phases and elements may have used one too. Put on one zero, their energies agreed within 0.13 meV per atom in nine of ten, but about one magnetic run in fifty ended in another state."}, "notes": ["The moments are spins alone, and a site's is that within a sphere whose radius is about 0.4 of its atom's shortest bond.", "A label such as Se1 counts that element's sites, in the structure's order.", "Without a U, r²SCAN can turn an insulating sulfide or selenide with moments into a metal, as r²SCAN did GaV₄S₈ in our tests, though most such metals had no gap in HSE06 either.", "r²SCAN can give a metal moments that are too large, or that the real one lacks, and can choose the wrong order."], "caution": "Some of these results are doubtful; see the notes after them.", "values": {"magnetic_order": "antiferromagnetic", "kind_of_order_is_decided_in_this_method": true, "net_moment_μB_per_formula_unit": 0.0, "site_moments_μB": {"Fe": [3.22, -3.22], "V": [1.89, -1.89], "Se1": [0.07, -0.07]}, "list_of_orders": [{"order": "the ground state's order (spins opposed in half of the Fe–Fe pairs at 2.68 Å, all of the Fe–V pairs at 2.81 Å, half of the Fe–Fe pairs at 5.29 Å and none at 6.75 Å)", "energy_meV_per_magnetic_atom": -8.6}, {"order": "spins opposed in half of the Fe–Fe pairs at 2.68 Å, all of the Fe–V pairs at 2.81 Å, half of the Fe–Fe pairs at 5.29 Å and all at 6.75 Å", "energy_meV_per_magnetic_atom": -8.1}, {"order": "spins opposed in none of the Fe–Fe pairs at 2.68 Å, none of the Fe–V pairs at 2.81 Å, all of the Fe–Fe pairs at 5.29 Å and all at 6.75 Å", "energy_meV_per_magnetic_atom": -1.7}, {"order": "parallel spins", "energy_meV_per_magnetic_atom": 0}, {"order": "Fe opposed to V (spins opposed in none of the Fe–Fe pairs at 2.68 Å, all of the Fe–V pairs at 2.81 Å, none of the Fe–Fe pairs at 5.29 Å and none at 6.75 Å)", "energy_meV_per_magnetic_atom": 8.7}, {"order": "spins opposed in all of the Fe–Fe pairs at 2.68 Å, all of the Fe–V pairs at 2.81 Å, none of the Fe–Fe pairs at 5.29 Å and all at 6.75 Å", "energy_meV_per_magnetic_atom": 72}]}, "structure": {"cell": {"a": 14.713, "b": 3.462, "c": 7.011, "beta": 126.35}, "sites": [["Fe", "4i", 0.2362, 0, 0.3243], ["V", "2a", 0, 0, 0], ["Se", "4i", 0.1169, 0, 0.462], ["Se", "4i", 0.3721, 0, 0.0062]], "relaxed_in": "r²SCAN", "starting_structure": "a calculated one from the Materials Project"}, "ground_state": {"method": "r²SCAN", "program": "dft", "energy_above_hull_meV_per_atom": 79}, "notes_on_the_results": {"notes": ["By their coarse meshes of k-points, the list's energies can be several meV off.", "Another structure of this formula, one from the Materials Project in space group Cm, lies 12 meV per atom below the crystal.", "Spins are opposed in all of the Fe–V pairs at 2.81 Å and in half of the Fe–Fe pairs at 2.84 Å.", "This is the lowest state found from 20 collinear starts. The list's distances and energies, per Fe or V atom, are from rougher runs with fewer k-points, on the structure relaxed from parallel spins. With the two compared states relaxed and with the full k-points, this state lies 55 meV per Fe or V atom below parallel spins. The list leaves out further states, from +4.3 up.", "In its magnetic order, a distortion strains the crystal by up to 0.8% and shifts atoms by up to 0.07 Å, which is averaged out in the structure that is given. Before that averaging, Fe has 5 Se at 2.45 to 2.62 Å."]}}